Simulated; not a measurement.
{"formula": "CaRh2P2", "space_group": "P3_221", "property": "electric field gradients and quadrupole couplings", "method": {"name": "r²SCAN", "program": "dft", "known_error": "In our tests on 74 crystals, 83 quadrupole couplings of various elements lay typically 10% from the measured ones, and within 25% four times in five, though small ones can be far off."}, "notes": ["The gradients are for atoms at rest. Vzz is the tensor's principal value of largest size. A coupling is the size of eQVzz/h, for the isotope's tabulated quadrupole moment Q (Stone, IAEA, INDC(NDS)-0833, 2021). A site's number counts its element's sites in the structure's order."], "caution": "Some of these results are doubtful; see the notes after them.", "values": {"sites": {"Ca": {"Vzz_1e21_V_per_m2": -1.7, "asymmetry": 0.42, "Vzz_axis": "at right angles to c (towards a neighbouring Rh)", "isotope": "43Ca", "quadrupole_coupling_size_MHz": 1.68, "highest_NQR_line_MHz": 0.354}, "Rh1": {"Vzz_1e21_V_per_m2": 7.4, "asymmetry": 0.02}, "Rh2": {"Vzz_1e21_V_per_m2": -4.73, "asymmetry": 0.96}, "P": {"Vzz_1e21_V_per_m2": -3.03, "asymmetry": 0.46}}}, "structure": {"cell": {"a": 6.617, "c": 6.97}, "sites": [["Ca", "3a", 0.3965, 0, "2/3"], ["Rh", "3a", 0.8671, 0, "2/3"], ["Rh", "3b", 0.4781, 0, "1/6"], ["P", "6c", 0.1114, 0.7732, 0.0423]], "relaxed_in": "r²SCAN", "starting_structure": "a calculated one from the Open Quantum Materials Database"}, "ground_state": {"method": "r²SCAN", "program": "dft", "energy_above_hull_meV_per_atom": 0, "magnetic_order": "none"}, "notes_on_the_results": {"notes": ["Where the asymmetry is near 1, Vzz's sign and axis say little.", "The remaining notes are on the crystal's structure and ground state.", "Learned potentials relaxed some other structures of this formula and put them higher, and DFT didn't calculate them, so one may still be lower.", "In r²SCAN, a gap as narrow as this crystal's is often half the real one, or less."]}, "run_times": {"this_property": ["r²SCAN single point with electric field gradients (15 atoms, 144 k-points): 33 s on 4 vCPUs (Intel Xeon)."]}}